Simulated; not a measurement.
{"formula": "LaRhCuSn2", "space_group": "P4/nmm", "property": "plasma frequency and Fermi velocity", "method": {"name": "r²SCAN", "program": "The DFT code and BoltzTraP2 26.3.1", "known_error": "In our tests on 28 metals, its plasma frequencies missed the measured ones by 13% in the median and were mostly too high, most of all in the magnets Fe and FeSn, at 1.7 and 2.6 times the measured."}, "notes": ["BoltzTraP2 interpolated the bands from 234 irreducible k-points. The sums over the Fermi surface are at 300 K, without spin–orbit coupling. The plasma frequency is Drude's, unscreened. All electrons are taken to have one mean free path λ, which isn't calculated. Correlations that make electrons heavier are left out."], "values": {"plasma_frequency_eV": 4.61, "rms_fermi_velocity_1e5_m_per_s": 5.97, "resistivity_times_mean_free_path_1e-16_ohm_m2": 14.6, "lowest_plasma_frequency_eV": 3.53, "highest_plasma_frequency_eV": 5.07, "resistivity_times_mean_free_path_along_best_axis_1e-16_ohm_m2": 12.4, "resistivity_times_mean_free_path_along_worst_axis_1e-16_ohm_m2": 22.9}, "structure": {"origin_choice": 2, "cell": {"a": 4.542, "c": 10.571}, "sites": [["La", "2c", 0.25, 0.25, 0.2428], ["Rh", "2c", 0.25, 0.25, 0.6275], ["Cu", "2a", 0.75, 0.25, 0], ["Sn", "2b", 0.75, 0.25, 0.5], ["Sn", "2c", 0.25, 0.25, 0.8729]], "relaxed_in": "r²SCAN", "starting_structure": "a calculated one from the Open Quantum Materials Database"}, "ground_state": {"method": "r²SCAN", "program": "dft", "energy_above_hull_meV_per_atom": 11, "magnetic_order": "none"}, "notes_on_the_results": {"notes": ["The plasma frequency is 5.07 eV in the ab plane and 3.53 along c, with a root mean square of 4.61. On their own k-mesh, these sums have 0.50 states per eV and atom at the Fermi level.", "The resistivity times λ is 12.4 × 10⁻¹⁶ Ω m² in the ab plane and 22.9 along c, with a harmonic mean of 14.6."]}, "run_times": {"this_property": ["r²SCAN single point with band energies (10 atoms, 196 k-points, bands at 42 k-points): 17 s on 4 vCPUs (AMD EPYC).", "r²SCAN single point with band energies, 4 runs (10 atoms, 196 k-points): from 11 s (bands at 105 k-points) to 27 s (bands at 320 k-points) on 16 vCPUs (AMD EPYC), summing to 79 s.", "BoltzTraP2, band interpolation and Boltzmann transport, 3 runs (10 atoms, 8 bands): from 4 s (42 irreducible k-points) to 5 s (234 irreducible k-points) on 4 vCPUs (AMD EPYC), summing to 14 s.", "Together these used 23 vCPU-minutes."]}}